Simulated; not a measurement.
{"material": "amorphous Ta₂Ti₂O₉ on GaN", "family": "amorphous insulators on GaN and silicon carbide", "design": {"channel": "GaN", "host": "Ta", "guest": "Ti", "share": 0.5, "nitrogen": 0}, "what": "one periodic stack of amorphous Ta₂Ti₂O₉ and GaN(0001), with two interfaces", "formula": "Ga120Ta16Ti16H18N120O81", "method": "Quenched from the melt with the learned potential PET-MAD, and partly relaxed in r²SCAN with the channel's inner planes held. The barriers use this stack's line-up, HSE06 edges for the channel, and dielectric-dependent PBE0 edges for the vibrating glass. The channel is two mirrored halves, whose backs are capped with hydrogen and face each other across a gap.", "check_against_measurements": {"summary": "Barriers for holes were compared with 18 photoemission values from three groups, mostly of simple oxides on GaN. A change of insulator within one group's values was 0.63 eV off, against 1.03 eV for predicting no change, but among the metal oxides alone it was hardly better than predicting no change. Barriers for electrons failed the same check (1.6 eV off, no better than no change), and oxynitrides, the interface's own dipole and the other properties are unchecked.", "properties": {"barrier for holes": {"bar": "missed, with an error in a change of 0.63 eV, where 0.5 was allowed and predicting no change gives 1.03", "least_change_taken_as_resolved": "0.65 eV"}}, "failed": {"barrier for electrons": "an error in a change of 1.63 eV, against a bar of 0.50 and 1.60 for predicting no change"}}, "caveats": ["The hybrid's gaps of these glasses can miss those of real films by about 2 eV either way. Silica's is 9.9 eV against a measured 8.9 (Afanas'ev and Stesmans, 2000), and MgO's barriers on GaN are 2.3 eV for holes and 0.1 for electrons, against a measured 1.2 and 2.8 (Supardan and colleagues, 2019)."], "caution": "Some of these results are doubtful; see the notes after them.", "against_photoemission": "This very pair wasn't compared. In the check's Ta₂O₅ on GaN, the insulator's conduction edge over the channel's valence edge is 0.78 eV above one group's measured value, and the barrier for holes is 0.44 eV above one group's measured value. In the check's TiO₂ on GaN, the insulator's conduction edge over the channel's valence edge is 0.53 eV above one group's measured value, and the barrier for holes is 0.34 eV above one group's measured value. This design may miss by another amount.", "quench_ps": 13.8, "barriers_ev": {"electrons": 0.706, "holes": 1.291}, "r2scan_gap_at_one_k_point_ev": 2.335, "largest_force_left_ev_angstrom": 0.108, "structure_from_learned_potential": {"lattice_angstrom": [[9.567, 5.524, 0.0], [-9.567, 5.524, 0.0], [0.0, 0.0, 46.335]], "sites_fractional": [["Ga", 0.9964, 0.4999, 0.604], ["Ga", 0.1702, 0.8348, 0.6064], ["Ga", 0.9982, 0.9989, 0.6065], ["Ga", 0.1663, 0.3352, 0.6067], ["Ga", 0.3253, 0.6623, 0.6051], ["Ga", 0.3313, 0.1673, 0.604], ["Ga", 0.4986, 0.5024, 0.6031], ["Ga", 0.6641, 0.8381, 0.6056], ["Ga", 0.4994, 0.0028, 0.6051], ["Ga", 0.6659, 0.3362, 0.604], ["Ga", 0.8312, 0.6682, 0.6053], ["Ga", 0.831, 0.1674, 0.6079], ["N", 0.1613, 0.6662, 0.5909], ["N", 0.3328, 0.0011, 0.5911], ["N", 0.1637, 0.167, 0.5925], ["N", 0.3304, 0.499, 0.5913], ["N", 0.4926, 0.832, 0.5921], ["N", 0.4985, 0.3342, 0.5907], ["N", 0.6661, 0.6726, 0.5914], ["N", 0.835, 0.0041, 0.5923], ["N", 0.6679, 0.1694, 0.5915], ["N", 0.8301, 0.5022, 0.5907], ["N", 0.0015, 0.8336, 0.5929], ["N", 0.9987, 0.3317, 0.5924], ["Ga", 0.1659, 0.6669, 0.5493], ["Ga", 0.3333, 0.9996, 0.5494], ["Ga", 0.1658, 0.1667, 0.55], ["Ga", 0.3323, 0.4996, 0.5493], ["Ga", 0.4989, 0.833, 0.5498], ["Ga", 0.5, 0.3332, 0.5489], ["Ga", 0.6671, 0.6681, 0.5494], ["Ga", 0.834, 0.0012, 0.5501], ["Ga", 0.6675, 0.167, 0.5496], ["Ga", 0.833, 0.5005, 0.5491], ["Ga", 0.0007, 0.8334, 0.5502], ["Ga", 0.9995, 0.3323, 0.5501], ["N", 0.0, 0.5, 0.5357], ["N", 0.1667, 0.8333, 0.5357], ["N", 0.0, 0.0, 0.5357], ["N", 0.1667, 0.3333, 0.5357], ["N", 0.3333, 0.6667, 0.5357], ["N", 0.3333, 0.1667, 0.5357], ["N", 0.5, 0.5, 0.5357], ["N", 0.6667, 0.8333, 0.5357], ["N", 0.5, 0.0, 0.5357], ["N", 0.6667, 0.3333, 0.5357], ["N", 0.8333, 0.6667, 0.5357], ["N", 0.8333, 0.1667, 0.5357], ["Ga", 0.0, 0.5, 0.4934], ["Ga", 0.1667, 0.8333, 0.4934], ["Ga", 0.0, 0.0, 0.4934], ["Ga", 0.1667, 0.3333, 0.4934], ["Ga", 0.3333, 0.6667, 0.4934], ["Ga", 0.3333, 0.1667, 0.4934], ["Ga", 0.5, 0.5, 0.4934], ["Ga", 0.6667, 0.8333, 0.4934], ["Ga", 0.5, 0.0, 0.4934], ["Ga", 0.6667, 0.3333, 0.4934], ["Ga", 0.8333, 0.6667, 0.4934], ["Ga", 0.8333, 0.1667, 0.4934], ["N", 0.1667, 0.6667, 0.4796], ["N", 0.3333, 1.0, 0.4796], ["N", 0.1667, 0.1667, 0.4796], ["N", 0.3333, 0.5, 0.4796], ["N", 0.5, 0.8333, 0.4796], ["N", 0.5, 0.3333, 0.4796], ["N", 0.6667, 0.6667, 0.4796], ["N", 0.8333, 1.0, 0.4796], ["N", 0.6667, 0.1667, 0.4796], ["N", 0.8333, 0.5, 0.4796], ["N", 0.0, 0.8333, 0.4796], ["N", 1.0, 0.3333, 0.4796], ["Ga", 0.1667, 0.6667, 0.4374], ["Ga", 0.3333, 1.0, 0.4374], ["Ga", 0.1667, 0.1667, 0.4374], ["Ga", 0.3333, 0.5, 0.4374], ["Ga", 0.5, 0.8333, 0.4374], ["Ga", 0.5, 0.3333, 0.4374], ["Ga", 0.6667, 0.6667, 0.4374], ["Ga", 0.8333, 1.0, 0.4374], ["Ga", 0.6667, 0.1667, 0.4374], ["Ga", 0.8333, 0.5, 0.4374], ["Ga", 0.0, 0.8333, 0.4374], ["Ga", 1.0, 0.3333, 0.4374], ["N", 0.0, 0.5, 0.4236], ["N", 0.1667, 0.8333, 0.4236], ["N", 0.0, 0.0, 0.4236], ["N", 0.1667, 0.3333, 0.4236], ["N", 0.3333, 0.6667, 0.4236], ["N", 0.3333, 0.1667, 0.4236], ["N", 0.5, 0.5, 0.4236], ["N", 0.6667, 0.8333, 0.4236], ["N", 0.5, 0.0, 0.4236], ["N", 0.6667, 0.3333, 0.4236], ["N", 0.8333, 0.6667, 0.4236], ["N", 0.8333, 0.1667, 0.4236], ["Ga", 0.0, 0.5, 0.3813], ["Ga", 0.1667, 0.8333, 0.3813], ["Ga", 0.0, 0.0, 0.3813], ["Ga", 0.1667, 0.3333, 0.3813], ["Ga", 0.3333, 0.6667, 0.3813], ["Ga", 0.3333, 0.1667, 0.3813], ["Ga", 0.5, 0.5, 0.3813], ["Ga", 0.6667, 0.8333, 0.3813], ["Ga", 0.5, 0.0, 0.3813], ["Ga", 0.6667, 0.3333, 0.3813], ["Ga", 0.8333, 0.6667, 0.3813], ["Ga", 0.8333, 0.1667, 0.3813], ["N", 0.1667, 0.6667, 0.3675], ["N", 0.3333, 1.0, 0.3675], ["N", 0.1667, 0.1667, 0.3675], ["N", 0.3333, 0.5, 0.3675], ["N", 0.5, 0.8333, 0.3675], ["N", 0.5, 0.3333, 0.3675], ["N", 0.6667, 0.6667, 0.3675], ["N", 0.8333, 1.0, 0.3675], ["N", 0.6667, 0.1667, 0.3675], ["N", 0.8333, 0.5, 0.3675], ["N", 0.0, 0.8333, 0.3675], ["N", 1.0, 0.3333, 0.3675], ["H", 0.3333, 1.0, 0.3455], ["H", 0.1667, 0.1667, 0.3455], ["H", 0.3333, 0.5, 0.3455], ["H", 0.5, 0.8333, 0.3455], ["H", 0.6667, 0.6667, 0.3455], ["H", 0.6667, 0.1667, 0.3455], ["H", 0.8333, 0.5, 0.3455], ["H", 0.0, 0.8333, 0.3455], ["H", 1.0, 0.3333, 0.3455], ["Ga", 0.9981, 0.4992, 0.0009], ["Ga", 0.1667, 0.834, 0.0013], ["Ga", 0.0022, 0.0028, 0.9995], ["Ga", 0.1642, 0.3334, 0.9999], ["Ga", 0.3328, 0.6634, 0.9997], ["Ga", 0.3326, 0.1651, 0.0019], ["Ga", 0.4996, 0.4987, 0.0013], ["Ga", 0.6668, 0.8308, 0.999], ["Ga", 0.4993, 0.9991, 0.0001], ["Ga", 0.6651, 0.3331, 1.0], ["Ga", 0.8292, 0.6638, 0.9995], ["Ga", 0.834, 0.1671, 0.0006], ["N", 0.1667, 0.666, 0.0135], ["N", 0.3338, 0.9998, 0.0153], ["N", 0.1677, 0.1691, 0.0144], ["N", 0.3323, 0.4971, 0.0144], ["N", 0.5005, 0.8319, 0.0129], ["N", 0.4989, 0.3322, 0.0147], ["N", 0.6656, 0.6654, 0.0143], ["N", 0.8324, 0.9984, 0.0131], ["N", 0.6664, 0.1664, 0.0134], ["N", 0.8319, 0.4997, 0.0143], ["N", 0.9964, 0.8318, 0.013], ["N", 0.9998, 0.3343, 0.0146], ["Ga", 0.1669, 0.6665, 0.0558], ["Ga", 0.3338, 0.0002, 0.0566], ["Ga", 0.1669, 0.1674, 0.0561], ["Ga", 0.333, 0.4993, 0.056], ["Ga", 0.5003, 0.833, 0.0554], ["Ga", 0.5001, 0.3333, 0.0563], ["Ga", 0.6668, 0.6667, 0.056], ["Ga", 0.8332, 0.9995, 0.0555], ["Ga", 0.6667, 0.1669, 0.0557], ["Ga", 0.833, 0.5001, 0.056], ["Ga", 0.9991, 0.8331, 0.0555], ["Ga", 0.0004, 0.3336, 0.0562], ["N", 0.0, 0.5, 0.0699], ["N", 0.1667, 0.8333, 0.0699], ["N", 0.0, 0.0, 0.0699], ["N", 0.1667, 0.3333, 0.0699], ["N", 0.3333, 0.6667, 0.0699], ["N", 0.3333, 0.1667, 0.0699], ["N", 0.5, 0.5, 0.0699], ["N", 0.6667, 0.8333, 0.0699], ["N", 0.5, 0.0, 0.0699], ["N", 0.6667, 0.3333, 0.0699], ["N", 0.8333, 0.6667, 0.0699], ["N", 0.8333, 0.1667, 0.0699], ["Ga", 0.0, 0.5, 0.1121], ["Ga", 0.1667, 0.8333, 0.1121], ["Ga", 0.0, 0.0, 0.1121], ["Ga", 0.1667, 0.3333, 0.1121], ["Ga", 0.3333, 0.6667, 0.1121], ["Ga", 0.3333, 0.1667, 0.1121], ["Ga", 0.5, 0.5, 0.1121], ["Ga", 0.6667, 0.8333, 0.1121], ["Ga", 0.5, 0.0, 0.1121], ["Ga", 0.6667, 0.3333, 0.1121], ["Ga", 0.8333, 0.6667, 0.1121], ["Ga", 0.8333, 0.1667, 0.1121], ["N", 0.1667, 0.6667, 0.1259], ["N", 0.3333, 1.0, 0.1259], ["N", 0.1667, 0.1667, 0.1259], ["N", 0.3333, 0.5, 0.1259], ["N", 0.5, 0.8333, 0.1259], ["N", 0.5, 0.3333, 0.1259], ["N", 0.6667, 0.6667, 0.1259], ["N", 0.8333, 1.0, 0.1259], ["N", 0.6667, 0.1667, 0.1259], ["N", 0.8333, 0.5, 0.1259], ["N", 0.0, 0.8333, 0.1259], ["N", 1.0, 0.3333, 0.1259], ["Ga", 0.1667, 0.6667, 0.1682], ["Ga", 0.3333, 1.0, 0.1682], ["Ga", 0.1667, 0.1667, 0.1682], ["Ga", 0.3333, 0.5, 0.1682], ["Ga", 0.5, 0.8333, 0.1682], ["Ga", 0.5, 0.3333, 0.1682], ["Ga", 0.6667, 0.6667, 0.1682], ["Ga", 0.8333, 1.0, 0.1682], ["Ga", 0.6667, 0.1667, 0.1682], ["Ga", 0.8333, 0.5, 0.1682], ["Ga", 0.0, 0.8333, 0.1682], ["Ga", 1.0, 0.3333, 0.1682], ["N", 0.0, 0.5, 0.182], ["N", 0.1667, 0.8333, 0.182], ["N", 0.0, 0.0, 0.182], ["N", 0.1667, 0.3333, 0.182], ["N", 0.3333, 0.6667, 0.182], ["N", 0.3333, 0.1667, 0.182], ["N", 0.5, 0.5, 0.182], ["N", 0.6667, 0.8333, 0.182], ["N", 0.5, 0.0, 0.182], ["N", 0.6667, 0.3333, 0.182], ["N", 0.8333, 0.6667, 0.182], ["N", 0.8333, 0.1667, 0.182], ["Ga", 0.0, 0.5, 0.2242], ["Ga", 0.1667, 0.8333, 0.2242], ["Ga", 0.0, 0.0, 0.2242], ["Ga", 0.1667, 0.3333, 0.2242], ["Ga", 0.3333, 0.6667, 0.2242], ["Ga", 0.3333, 0.1667, 0.2242], ["Ga", 0.5, 0.5, 0.2242], ["Ga", 0.6667, 0.8333, 0.2242], ["Ga", 0.5, 0.0, 0.2242], ["Ga", 0.6667, 0.3333, 0.2242], ["Ga", 0.8333, 0.6667, 0.2242], ["Ga", 0.8333, 0.1667, 0.2242], ["N", 0.1667, 0.6667, 0.238], ["N", 0.3333, 1.0, 0.238], ["N", 0.1667, 0.1667, 0.238], ["N", 0.3333, 0.5, 0.238], ["N", 0.5, 0.8333, 0.238], ["N", 0.5, 0.3333, 0.238], ["N", 0.6667, 0.6667, 0.238], ["N", 0.8333, 1.0, 0.238], ["N", 0.6667, 0.1667, 0.238], ["N", 0.8333, 0.5, 0.238], ["N", 0.0, 0.8333, 0.238], ["N", 1.0, 0.3333, 0.238], ["H", 0.3333, 1.0, 0.26], ["H", 0.1667, 0.1667, 0.26], ["H", 0.3333, 0.5, 0.26], ["H", 0.5, 0.8333, 0.26], ["H", 0.6667, 0.6667, 0.26], ["H", 0.6667, 0.1667, 0.26], ["H", 0.8333, 0.5, 0.26], ["H", 0.0, 0.8333, 0.26], ["H", 1.0, 0.3333, 0.26], ["O", 0.6854, 0.3646, 0.8631], ["O", 0.7537, 0.7181, 0.9006], ["Ti", 0.8545, 0.5204, 0.9384], ["Ta", 0.4874, 0.1764, 0.6664], ["O", 0.7227, 0.2119, 0.7612], ["O", 0.0892, 0.7923, 0.7462], ["Ti", 0.3171, 0.6776, 0.7306], ["O", 0.7505, 0.5756, 0.7429], ["Ti", 0.453, 0.6231, 0.8409], ["Ta", 0.8448, 0.3492, 0.6712], ["Ta", 0.6662, 0.2441, 0.8952], ["O", 0.2633, 0.5105, 0.8476], ["Ti", 0.254, 0.9714, 0.7288], ["O", 0.8008, 0.6458, 0.6446], ["O", 0.2525, 0.8058, 0.8035], ["O", 0.8608, 0.1903, 0.9615], ["O", 0.6512, 0.3525, 0.9609], ["O", 0.0197, 0.1891, 0.9149], ["O", 0.805, 0.6372, 0.9592], ["O", 0.348, 0.1671, 0.9611], ["O", 0.1616, 0.7044, 0.8689], ["Ti", 0.983, 0.3035, 0.9367], ["O", 0.4639, 0.7918, 0.8458], ["O", 0.9567, 0.4203, 0.8623], ["Ta", 0.1577, 0.3547, 0.6856], ["Ta", 0.6909, 0.1156, 0.7958], ["Ta", 0.8327, 0.4323, 0.8313], ["O", 0.9724, 0.4915, 0.9609], ["O", 0.1403, 0.9691, 0.7007], ["O", 0.9737, 0.6584, 0.9126], ["O", 0.6108, 0.9829, 0.7168], ["O", 0.2436, 0.5618, 0.6989], ["O", 0.5008, 0.4946, 0.9605], ["Ti", 0.9404, 0.7934, 0.8344], ["Ti", 0.3273, 0.5078, 0.9354], ["Ta", 0.6115, 0.6388, 0.7354], ["O", 0.6659, 0.887, 0.6427], ["O", 0.9813, 0.3546, 0.695], ["O", 0.5488, 0.5563, 0.8608], ["Ti", 0.4129, 0.3044, 0.7264], ["O", 0.2971, 0.8137, 0.7152], ["Ta", 0.2614, 0.7359, 0.6709], ["O", 0.5271, 0.0758, 0.8191], ["O", 0.678, 0.8022, 0.9599], ["O", 0.5799, 0.2974, 0.7392], ["O", 0.7215, 0.4206, 0.7981], ["O", 0.3086, 0.3645, 0.7054], ["O", 0.5289, 0.0525, 0.6442], ["O", 0.4919, 0.7134, 0.7397], ["O", 0.063, 0.8802, 0.8634], ["O", 0.4117, 0.0775, 0.7016], ["O", 0.0575, 0.1625, 0.6962], ["Ti", 0.6963, 0.5663, 0.8788], ["O", 0.3461, 0.1629, 0.6435], ["O", 0.1681, 0.3334, 0.6468], ["O", 0.5558, 0.8992, 0.7914], ["O", 0.8111, 0.1764, 0.6485], ["O", 0.8033, 0.4859, 0.6926], ["O", 0.6628, 0.097, 0.8818], ["O", 0.1716, 0.0047, 0.9156], ["Ta", 0.9405, 0.6532, 0.7167], ["O", 0.1927, 0.8648, 0.9627], ["O", 0.0014, 0.7794, 0.8005], ["O", 0.6164, 0.6233, 0.6956], ["O", 0.8053, 0.2525, 0.8219], ["Ti", 0.4911, 0.3304, 0.9389], ["Ta", 0.0919, 0.6823, 0.7804], ["O", 0.6505, 0.4611, 0.9137], ["O", 0.9541, 0.4678, 0.6424], ["O", 0.4802, 0.4651, 0.7495], ["Ti", 0.6522, 0.6682, 0.9361], ["O", 0.7983, 0.9618, 0.6901], ["O", 0.7464, 0.7914, 0.7613], ["O", 0.669, 0.1908, 0.6885], ["O", 0.3295, 0.6262, 0.9614], ["O", 0.0435, 0.0455, 0.9616], ["Ta", 0.649, 0.5188, 0.6665], ["O", 0.4895, 0.1774, 0.9156], ["O", 0.8891, 0.7819, 0.7047], ["O", 0.7997, 0.8321, 0.8274], ["O", 0.5087, 0.4983, 0.6425], ["O", 0.8391, 0.6108, 0.8488], ["O", 0.4209, 0.0077, 0.7537], ["O", 0.937, 0.5271, 0.7518], ["O", 0.3273, 0.3241, 0.9232], ["Ta", 0.3368, 0.9906, 0.9391], ["O", 0.2974, 0.869, 0.9082], ["O", 0.6573, 0.3462, 0.6454], ["O", 0.2193, 0.8383, 0.6449], ["O", 0.4864, 0.623, 0.9167], ["O", 0.1521, 0.3431, 0.9596], ["Ta", 0.6968, 0.8352, 0.7955], ["O", 0.2843, 0.1452, 0.7427], ["Ti", 0.7398, 0.4142, 0.759], ["Ti", 0.5634, 0.1036, 0.7302], ["Ta", 0.1399, 0.5314, 0.8726], ["O", 0.8095, 0.0386, 0.7949], ["O", 0.5332, 0.6573, 0.8056], ["Ta", 0.6528, 0.9898, 0.6738], ["O", 0.4574, 0.8397, 0.6743], ["O", 0.267, 0.6178, 0.6428], ["O", 0.8352, 0.3452, 0.9175], ["O", 0.0707, 0.668, 0.6905], ["O", 0.5167, 0.3413, 0.6888], ["O", 0.0004, 0.5439, 0.8102], ["O", 0.2108, 0.6234, 0.7628], ["Ta", 0.9751, 0.9727, 0.6853], ["Ti", 0.4246, 0.8876, 0.8184], ["O", 0.1681, 0.4863, 0.9104], ["Ti", 0.1448, 0.1464, 0.9321], ["Ti", 0.117, 0.8193, 0.8952], ["O", 0.4826, 0.9978, 0.9608], ["O", 0.9962, 0.9774, 0.6462]]}, "structure_after_r2scan": {"lattice_angstrom": [[9.567, 5.524, 0.0], [-9.567, 5.524, 0.0], [0.0, 0.0, 46.335]], "sites_fractional": [["Ga", 0.9977, 0.499, 0.6039], ["Ga", 0.1718, 0.8339, 0.6064], ["Ga", 0.9996, 0.9979, 0.6064], ["Ga", 0.168, 0.3346, 0.6067], ["Ga", 0.3271, 0.6621, 0.605], ["Ga", 0.333, 0.1665, 0.6041], ["Ga", 0.5006, 0.5017, 0.6036], ["Ga", 0.6656, 0.8372, 0.6052], ["Ga", 0.5013, 0.0026, 0.6049], ["Ga", 0.6673, 0.3354, 0.6041], ["Ga", 0.8326, 0.6673, 0.6054], ["Ga", 0.8328, 0.1669, 0.6075], ["N", 0.1628, 0.6655, 0.5909], ["N", 0.3341, 0.0004, 0.5911], ["N", 0.1654, 0.1664, 0.5926], ["N", 0.3325, 0.4984, 0.5915], ["N", 0.4944, 0.8319, 0.592], ["N", 0.5, 0.3337, 0.5908], ["N", 0.6676, 0.6716, 0.5914], ["N", 0.8367, 0.0036, 0.5922], ["N", 0.6698, 0.1694, 0.5914], ["N", 0.8315, 0.5014, 0.5908], ["N", 0.0029, 0.8328, 0.5929], ["N", 0.0007, 0.3313, 0.5924], ["Ga", 0.1661, 0.6669, 0.5493], ["Ga", 0.3334, 0.9996, 0.5494], ["Ga", 0.1661, 0.1668, 0.55], ["Ga", 0.3327, 0.4995, 0.5495], ["Ga", 0.499, 0.8331, 0.5497], ["Ga", 0.5002, 0.3332, 0.5491], ["Ga", 0.6672, 0.6678, 0.5495], ["Ga", 0.8343, 0.0013, 0.55], ["Ga", 0.6677, 0.1672, 0.5495], ["Ga", 0.833, 0.5004, 0.5491], ["Ga", 0.0008, 0.8332, 0.5502], ["Ga", 0.9999, 0.3322, 0.5501], ["N", 0.0, 0.5, 0.5357], ["N", 0.1667, 0.8333, 0.5357], ["N", 0.0, 0.0, 0.5357], ["N", 0.1667, 0.3333, 0.5357], ["N", 0.3333, 0.6667, 0.5357], ["N", 0.3333, 0.1667, 0.5357], ["N", 0.5, 0.5, 0.5357], ["N", 0.6667, 0.8333, 0.5357], ["N", 0.5, 0.0, 0.5357], ["N", 0.6667, 0.3333, 0.5357], ["N", 0.8333, 0.6667, 0.5357], ["N", 0.8333, 0.1667, 0.5357], ["Ga", 0.0, 0.5, 0.4934], ["Ga", 0.1667, 0.8333, 0.4934], ["Ga", 0.0, 0.0, 0.4934], ["Ga", 0.1667, 0.3333, 0.4934], ["Ga", 0.3333, 0.6667, 0.4934], ["Ga", 0.3333, 0.1667, 0.4934], ["Ga", 0.5, 0.5, 0.4934], ["Ga", 0.6667, 0.8333, 0.4934], ["Ga", 0.5, 0.0, 0.4934], ["Ga", 0.6667, 0.3333, 0.4934], ["Ga", 0.8333, 0.6667, 0.4934], ["Ga", 0.8333, 0.1667, 0.4934], ["N", 0.1667, 0.6667, 0.4796], ["N", 0.3333, 1.0, 0.4796], ["N", 0.1667, 0.1667, 0.4796], ["N", 0.3333, 0.5, 0.4796], ["N", 0.5, 0.8333, 0.4796], ["N", 0.5, 0.3333, 0.4796], ["N", 0.6667, 0.6667, 0.4796], ["N", 0.8333, 1.0, 0.4796], ["N", 0.6667, 0.1667, 0.4796], ["N", 0.8333, 0.5, 0.4796], ["N", 0.0, 0.8333, 0.4796], ["N", 1.0, 0.3333, 0.4796], ["Ga", 0.1667, 0.6667, 0.4374], ["Ga", 0.3333, 1.0, 0.4374], ["Ga", 0.1667, 0.1667, 0.4374], ["Ga", 0.3333, 0.5, 0.4374], ["Ga", 0.5, 0.8333, 0.4374], ["Ga", 0.5, 0.3333, 0.4374], ["Ga", 0.6667, 0.6667, 0.4374], ["Ga", 0.8333, 1.0, 0.4374], ["Ga", 0.6667, 0.1667, 0.4374], ["Ga", 0.8333, 0.5, 0.4374], ["Ga", 0.0, 0.8333, 0.4374], ["Ga", 1.0, 0.3333, 0.4374], ["N", 0.0, 0.5, 0.4236], ["N", 0.1667, 0.8333, 0.4236], ["N", 0.0, 0.0, 0.4236], ["N", 0.1667, 0.3333, 0.4236], ["N", 0.3333, 0.6667, 0.4236], ["N", 0.3333, 0.1667, 0.4236], ["N", 0.5, 0.5, 0.4236], ["N", 0.6667, 0.8333, 0.4236], ["N", 0.5, 0.0, 0.4236], ["N", 0.6667, 0.3333, 0.4236], ["N", 0.8333, 0.6667, 0.4236], ["N", 0.8333, 0.1667, 0.4236], ["Ga", 0.0, 0.5, 0.3813], ["Ga", 0.1667, 0.8333, 0.3813], ["Ga", 0.0, 0.0, 0.3813], ["Ga", 0.1667, 0.3333, 0.3813], ["Ga", 0.3333, 0.6667, 0.3813], ["Ga", 0.3333, 0.1667, 0.3813], ["Ga", 0.5, 0.5, 0.3813], ["Ga", 0.6667, 0.8333, 0.3813], ["Ga", 0.5, 0.0, 0.3813], ["Ga", 0.6667, 0.3333, 0.3813], ["Ga", 0.8333, 0.6667, 0.3813], ["Ga", 0.8333, 0.1667, 0.3813], ["N", 0.1667, 0.6667, 0.3675], ["N", 0.3333, 1.0, 0.3675], ["N", 0.1667, 0.1667, 0.3675], ["N", 0.3333, 0.5, 0.3675], ["N", 0.5, 0.8333, 0.3675], ["N", 0.5, 0.3333, 0.3675], ["N", 0.6667, 0.6667, 0.3675], ["N", 0.8333, 1.0, 0.3675], ["N", 0.6667, 0.1667, 0.3675], ["N", 0.8333, 0.5, 0.3675], ["N", 0.0, 0.8333, 0.3675], ["N", 1.0, 0.3333, 0.3675], ["H", 0.3333, 1.0, 0.3455], ["H", 0.1667, 0.1667, 0.3455], ["H", 0.3333, 0.5, 0.3455], ["H", 0.5, 0.8333, 0.3455], ["H", 0.6667, 0.6667, 0.3455], ["H", 0.6667, 0.1667, 0.3455], ["H", 0.8333, 0.5, 0.3455], ["H", 0.0, 0.8333, 0.3455], ["H", 1.0, 0.3333, 0.3455], ["Ga", 0.9988, 0.4999, 0.0011], ["Ga", 0.1675, 0.8343, 0.001], ["Ga", 0.0027, 0.0029, 0.9995], ["Ga", 0.1651, 0.3337, 0.0002], ["Ga", 0.3333, 0.6639, 0.9997], ["Ga", 0.333, 0.1652, 0.0018], ["Ga", 0.5002, 0.4994, 0.0013], ["Ga", 0.6677, 0.8313, 0.9989], ["Ga", 0.5003, 0.9995, 0.0002], ["Ga", 0.6654, 0.3333, 0.0], ["Ga", 0.8299, 0.664, 0.9994], ["Ga", 0.8347, 0.1675, 0.0004], ["N", 0.1674, 0.6665, 0.0135], ["N", 0.3346, 0.0002, 0.0151], ["N", 0.1683, 0.1692, 0.0144], ["N", 0.333, 0.4978, 0.0144], ["N", 0.5012, 0.8322, 0.0129], ["N", 0.4992, 0.3327, 0.0145], ["N", 0.6665, 0.6659, 0.0141], ["N", 0.8332, 0.9989, 0.013], ["N", 0.6673, 0.167, 0.0134], ["N", 0.8323, 0.5, 0.0142], ["N", 0.9975, 0.8321, 0.0128], ["N", 0.0005, 0.3347, 0.0145], ["Ga", 0.1671, 0.6666, 0.0559], ["Ga", 0.3338, 0.0002, 0.0565], ["Ga", 0.167, 0.1674, 0.0562], ["Ga", 0.3331, 0.4994, 0.0561], ["Ga", 0.5004, 0.8331, 0.0554], ["Ga", 0.5, 0.3334, 0.0563], ["Ga", 0.6669, 0.6668, 0.056], ["Ga", 0.8332, 0.9996, 0.0555], ["Ga", 0.6668, 0.1669, 0.0557], ["Ga", 0.833, 0.5002, 0.056], ["Ga", 0.9992, 0.8331, 0.0555], ["Ga", 0.0003, 0.3336, 0.0562], ["N", 0.0, 0.5, 0.0699], ["N", 0.1667, 0.8333, 0.0699], ["N", 0.0, 0.0, 0.0699], ["N", 0.1667, 0.3333, 0.0699], ["N", 0.3333, 0.6667, 0.0699], ["N", 0.3333, 0.1667, 0.0699], ["N", 0.5, 0.5, 0.0699], ["N", 0.6667, 0.8333, 0.0699], ["N", 0.5, 0.0, 0.0699], ["N", 0.6667, 0.3333, 0.0699], ["N", 0.8333, 0.6667, 0.0699], ["N", 0.8333, 0.1667, 0.0699], ["Ga", 0.0, 0.5, 0.1121], ["Ga", 0.1667, 0.8333, 0.1121], ["Ga", 0.0, 0.0, 0.1121], ["Ga", 0.1667, 0.3333, 0.1121], ["Ga", 0.3333, 0.6667, 0.1121], ["Ga", 0.3333, 0.1667, 0.1121], ["Ga", 0.5, 0.5, 0.1121], ["Ga", 0.6667, 0.8333, 0.1121], ["Ga", 0.5, 0.0, 0.1121], ["Ga", 0.6667, 0.3333, 0.1121], ["Ga", 0.8333, 0.6667, 0.1121], ["Ga", 0.8333, 0.1667, 0.1121], ["N", 0.1667, 0.6667, 0.1259], ["N", 0.3333, 1.0, 0.1259], ["N", 0.1667, 0.1667, 0.1259], ["N", 0.3333, 0.5, 0.1259], ["N", 0.5, 0.8333, 0.1259], ["N", 0.5, 0.3333, 0.1259], ["N", 0.6667, 0.6667, 0.1259], ["N", 0.8333, 1.0, 0.1259], ["N", 0.6667, 0.1667, 0.1259], ["N", 0.8333, 0.5, 0.1259], ["N", 0.0, 0.8333, 0.1259], ["N", 1.0, 0.3333, 0.1259], ["Ga", 0.1667, 0.6667, 0.1682], ["Ga", 0.3333, 1.0, 0.1682], ["Ga", 0.1667, 0.1667, 0.1682], ["Ga", 0.3333, 0.5, 0.1682], ["Ga", 0.5, 0.8333, 0.1682], ["Ga", 0.5, 0.3333, 0.1682], ["Ga", 0.6667, 0.6667, 0.1682], ["Ga", 0.8333, 1.0, 0.1682], ["Ga", 0.6667, 0.1667, 0.1682], ["Ga", 0.8333, 0.5, 0.1682], ["Ga", 0.0, 0.8333, 0.1682], ["Ga", 1.0, 0.3333, 0.1682], ["N", 0.0, 0.5, 0.182], ["N", 0.1667, 0.8333, 0.182], ["N", 0.0, 0.0, 0.182], ["N", 0.1667, 0.3333, 0.182], ["N", 0.3333, 0.6667, 0.182], ["N", 0.3333, 0.1667, 0.182], ["N", 0.5, 0.5, 0.182], ["N", 0.6667, 0.8333, 0.182], ["N", 0.5, 0.0, 0.182], ["N", 0.6667, 0.3333, 0.182], ["N", 0.8333, 0.6667, 0.182], ["N", 0.8333, 0.1667, 0.182], ["Ga", 0.0, 0.5, 0.2242], ["Ga", 0.1667, 0.8333, 0.2242], ["Ga", 0.0, 0.0, 0.2242], ["Ga", 0.1667, 0.3333, 0.2242], ["Ga", 0.3333, 0.6667, 0.2242], ["Ga", 0.3333, 0.1667, 0.2242], ["Ga", 0.5, 0.5, 0.2242], ["Ga", 0.6667, 0.8333, 0.2242], ["Ga", 0.5, 0.0, 0.2242], ["Ga", 0.6667, 0.3333, 0.2242], ["Ga", 0.8333, 0.6667, 0.2242], ["Ga", 0.8333, 0.1667, 0.2242], ["N", 0.1667, 0.6667, 0.238], ["N", 0.3333, 1.0, 0.238], ["N", 0.1667, 0.1667, 0.238], ["N", 0.3333, 0.5, 0.238], ["N", 0.5, 0.8333, 0.238], ["N", 0.5, 0.3333, 0.238], ["N", 0.6667, 0.6667, 0.238], ["N", 0.8333, 1.0, 0.238], ["N", 0.6667, 0.1667, 0.238], ["N", 0.8333, 0.5, 0.238], ["N", 0.0, 0.8333, 0.238], ["N", 1.0, 0.3333, 0.238], ["H", 0.3333, 1.0, 0.26], ["H", 0.1667, 0.1667, 0.26], ["H", 0.3333, 0.5, 0.26], ["H", 0.5, 0.8333, 0.26], ["H", 0.6667, 0.6667, 0.26], ["H", 0.6667, 0.1667, 0.26], ["H", 0.8333, 0.5, 0.26], ["H", 0.0, 0.8333, 0.26], ["H", 1.0, 0.3333, 0.26], ["O", 0.6863, 0.363, 0.8637], ["O", 0.7554, 0.7168, 0.9008], ["Ti", 0.858, 0.5216, 0.9387], ["Ta", 0.492, 0.1737, 0.6666], ["O", 0.7207, 0.2045, 0.7625], ["O", 0.0931, 0.7849, 0.7465], ["Ti", 0.3217, 0.674, 0.7307], ["O", 0.7579, 0.5743, 0.7429], ["Ti", 0.4513, 0.6138, 0.8432], ["Ta", 0.8501, 0.3485, 0.6713], ["Ta", 0.6674, 0.2449, 0.8962], ["O", 0.2608, 0.5024, 0.8484], ["Ti", 0.2606, 0.9687, 0.729], ["O", 0.8042, 0.6432, 0.6446], ["O", 0.2525, 0.7913, 0.805], ["O", 0.8623, 0.189, 0.9614], ["O", 0.6509, 0.3515, 0.961], ["O", 0.0236, 0.1893, 0.915], ["O", 0.8051, 0.6364, 0.9591], ["O", 0.3454, 0.165, 0.961], ["O", 0.1663, 0.7002, 0.8695], ["Ti", 0.9863, 0.3026, 0.937], ["O", 0.4668, 0.7826, 0.8495], ["O", 0.9568, 0.4155, 0.862], ["Ta", 0.1637, 0.3529, 0.6858], ["Ta", 0.6764, 0.1039, 0.7969], ["Ta", 0.8311, 0.4253, 0.8318], ["O", 0.9758, 0.4935, 0.961], ["O", 0.1466, 0.9643, 0.7011], ["O", 0.975, 0.6564, 0.9122], ["O", 0.6187, 0.9812, 0.7164], ["O", 0.2496, 0.5602, 0.6985], ["O", 0.5005, 0.4957, 0.9604], ["Ti", 0.9461, 0.7899, 0.8344], ["Ti", 0.3296, 0.5077, 0.936], ["Ta", 0.6152, 0.6343, 0.7368], ["O", 0.6689, 0.8836, 0.6425], ["O", 0.9864, 0.3507, 0.6948], ["O", 0.5501, 0.5458, 0.8619], ["Ti", 0.4183, 0.3012, 0.7265], ["O", 0.3014, 0.8099, 0.7153], ["Ta", 0.2647, 0.7349, 0.6709], ["O", 0.5131, 0.0645, 0.8209], ["O", 0.677, 0.8028, 0.9596], ["O", 0.5874, 0.2961, 0.7386], ["O", 0.7225, 0.4212, 0.7985], ["O", 0.3145, 0.3635, 0.706], ["O", 0.5331, 0.0508, 0.6439], ["O", 0.4975, 0.7116, 0.7397], ["O", 0.0717, 0.8785, 0.8627], ["O", 0.4173, 0.075, 0.702], ["O", 0.0662, 0.1598, 0.6959], ["Ti", 0.7023, 0.5656, 0.8791], ["O", 0.352, 0.1614, 0.6435], ["O", 0.1734, 0.3338, 0.6469], ["O", 0.5462, 0.8869, 0.795], ["O", 0.8138, 0.1745, 0.648], ["O", 0.8075, 0.483, 0.6925], ["O", 0.6642, 0.099, 0.8823], ["O", 0.1723, 0.0042, 0.9154], ["Ta", 0.9469, 0.6514, 0.7173], ["O", 0.1937, 0.8618, 0.9622], ["O", 0.0052, 0.7727, 0.8004], ["O", 0.6216, 0.6202, 0.6967], ["O", 0.7912, 0.2413, 0.8231], ["Ti", 0.4922, 0.3311, 0.9389], ["Ta", 0.0936, 0.6724, 0.781], ["O", 0.6512, 0.4587, 0.9138], ["O", 0.9587, 0.4659, 0.6423], ["O", 0.4854, 0.4606, 0.7506], ["Ti", 0.6522, 0.6684, 0.9362], ["O", 0.8047, 0.9593, 0.6891], ["O", 0.7438, 0.7818, 0.7643], ["O", 0.6739, 0.1886, 0.6883], ["O", 0.3307, 0.6279, 0.9613], ["O", 0.0415, 0.0414, 0.9615], ["Ta", 0.6544, 0.5179, 0.6673], ["O", 0.4887, 0.1771, 0.9157], ["O", 0.8957, 0.7799, 0.7047], ["O", 0.8035, 0.828, 0.8289], ["O", 0.5151, 0.4977, 0.643], ["O", 0.8442, 0.6078, 0.8487], ["O", 0.4306, 0.005, 0.7539], ["O", 0.9394, 0.5192, 0.7515], ["O", 0.33, 0.3241, 0.9231], ["Ta", 0.3388, 0.9916, 0.9393], ["O", 0.3025, 0.8748, 0.9074], ["O", 0.6619, 0.3437, 0.6456], ["O", 0.2211, 0.836, 0.6449], ["O", 0.4864, 0.6207, 0.9162], ["O", 0.1548, 0.3404, 0.9598], ["Ta", 0.6933, 0.8278, 0.7981], ["O", 0.2909, 0.1422, 0.7431], ["Ti", 0.7436, 0.4124, 0.7596], ["Ti", 0.5729, 0.1019, 0.7305], ["Ta", 0.1394, 0.5255, 0.8734], ["O", 0.7984, 0.0303, 0.796], ["O", 0.5289, 0.6494, 0.8078], ["Ta", 0.6573, 0.9878, 0.6733], ["O", 0.4612, 0.841, 0.6743], ["O", 0.2729, 0.6188, 0.6428], ["O", 0.8386, 0.3469, 0.9177], ["O", 0.074, 0.6629, 0.6905], ["O", 0.5201, 0.3383, 0.6887], ["O", 0.999, 0.5306, 0.8096], ["O", 0.2137, 0.6175, 0.7627], ["Ta", 0.9807, 0.9701, 0.6852], ["Ti", 0.418, 0.8767, 0.8229], ["O", 0.1675, 0.4826, 0.9113], ["Ti", 0.1464, 0.1448, 0.9327], ["Ti", 0.1209, 0.8192, 0.8953], ["O", 0.4852, 0.9998, 0.9607], ["O", 0.0016, 0.9756, 0.6461]]}, "definitions": "The barrier for holes is the channel's valence edge less the insulator's, and that for electrons is the insulator's conduction edge less the channel's. By our own rule, the glass's valence edge passes over one filled level for every 20 anions, which in oxides usually puts it 0.2 to 0.7 eV under the highest, and with nitrogen can put it further. Its conduction edge passes over up to as many empty levels that are spread over fewer than ten atoms.", "notes_on_the_results": {"known_limit": "Against 12 measured cases on GaN and SiC, ten of this method's conduction edges were within about 0.8 eV, as often high as low. MgO's was about 3 eV too low, and that of an oxide of Al and Ti 1.5 eV too high. So a change in the barrier for electrons between insulators was no better than predicting none. "}, "run_times": ["r²SCAN and HSE06 on the channel's crystal (4 atoms): 11 s on 16 vCPUs (Intel Xeon).", "melt, quench and vibrations of the glass with PET-MAD, 6 runs (104 atoms): 1,567 to 2,513 s each on 4 vCPUs (AMD EPYC).", "r²SCAN relaxation of the glass in the DFT code, 6 runs (104 atoms): 155 to 322 s each on 16 vCPUs (AMD EPYC, Intel Xeon).", "levels of the glass in the DFT code, once with HSE06 and twice with dielectric-dependent PBE0, 6 runs (104 atoms): 269 to 443 s each on 16 vCPUs (AMD EPYC, Intel Xeon).", "melt and quench of the insulator on the channel with PET-MAD, 10 runs (281 atoms): 1,079 to 3,515 s each on 16 vCPUs (AMD EPYC).", "r²SCAN relaxation of the stack in the DFT code, 10 runs (371 atoms): 347 to 838 s each on 16 vCPUs (AMD EPYC, Intel Xeon)."]}